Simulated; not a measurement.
{"formula": "Fe8Al", "space_group": "I4/mmm", "property": "surface energy and work function", "of": {"face": "(1 0 1)", "termination": "3 Fe, with Fe2Al at 0.92 Å beneath it as cut"}, "method": {"name": "r²SCAN on a slab", "program": "dft", "known_error": "In our r²SCAN tests on four faces of Fe and Ni, work functions were 0.25 to 1.0 eV too low, and Fe's mean surface energy matched measurement; other magnets' are untested."}, "notes": ["The slab was started in the crystal's magnetic order, and no other was tried at the face.", "The surface stress is rough: in our test on one face of a metal, it went from 0.8 to 1.9 N/m with the mesh and the thickness.", "The moments are sizes, for each element's outermost atoms, however deep those lie. Each is within a sphere whose radius is about 0.4 of its atom's shortest bond, so a change in that bond at the face changes the value by that alone.", "The cut breaks 44.1 Fe–Fe (2.42 to 2.91 Å), 10.4 Fe–Al (2.53 Å) and 2.6 Al–Al (2.95 Å) bonds per nm², for the two new faces together.", "The slab is bare and stoichiometric. A learned potential (PET-OMat) chose its cut and starting positions, from which r²SCAN relaxed it. A reconstruction may have been missed, and no other thickness was tried.", "The remaining notes are on the crystal's structure and ground state.", "r²SCAN puts the magnetic metals Cr, Fe and Co too low in energy beside many of their compounds, so one that has been made can seem unstable, most of all where that element is among its competing phases.", "r²SCAN can give a metal moments that are too large, or that the real one lacks, and can choose the wrong order."], "structure": {"cell": {"a": 8.531, "c": 2.953}, "sites": [["Fe", "8h", 0.3297, 0.3297, 0], ["Fe", "8i", 0.3329, 0, 0], ["Al", "2a", 0, 0, 0]], "relaxed_in": "r²SCAN", "starting_structure": "a calculated one from the Alexandria database", "slab": {"atoms": 36, "thickness_A": 11.2, "surface_cell": {"a": 6.21, "b": 6.21, "gamma": 86.8}}}, "values": {"surface_energy_J_per_m2": 2.34, "work_function_eV": 4.03, "tensile_surface_stress_averaged_over_directions_N_per_m": 1.8, "outer_atoms_move_out_from_slab_middle_A": {"Fe": -0.14}, "moment_within_spheres_of_topmost_atoms_μB": {"Fe": 2.97}, "their_moment_within_spheres_in_the_crystal_μB": {"Fe": 2.72}}, "ground_state": {"method": "r²SCAN", "program": "dft", "energy_above_hull_meV_per_atom": 28, "magnetic_order": "ferromagnetic"}, "run_times": {"this_property": ["The learned potential PET-OMat, first guess at the structure, which DFT may not use (9 atoms): 11 s on 4 vCPUs (Intel Xeon).", "The learned potential PET-OMat, screening and relaxations of candidate slabs, 3 runs (at most 96 atoms): from 61 s (1 face) to 2.3 min (12 faces) on 16 vCPUs (AMD EPYC), summing to 4.6 min.", "r²SCAN relaxation in a fixed cell, 3 runs (spin-polarised, cell with vacuum, 5 steps): from 80 s (18 atoms, 78 k-points) to 85 s (27 atoms, 65 k-points) on 16 vCPUs (AMD EPYC), summing to 4.1 min.", "r²SCAN single point, 6 runs (spin-polarised): from 37 s (9 atoms, 1,944 k-points) to 1.9 min (18 atoms, 171 k-points, cell with vacuum) on 16 vCPUs (AMD EPYC), summing to 7.2 min.", "Together these used 4.2 vCPU-hours.", "These runs were for 3 cuts of its faces together."]}}